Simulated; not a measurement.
{"formula": "Tl2Pb2O3", "space_group": "C2/c", "property": "band gap", "method": {"name": "HSE06, without phonons or spin–orbit coupling, but for the values that name the coupling", "program": "dft", "known_error": "In our tests on 150 semiconductors to which it gave 1 to 4 eV, HSE06 missed the measured gap by 0.3 eV on average, and was up to about 1 eV too narrow in ionic ones."}, "notes": ["The change that spin–orbit coupling makes to the gap is from HSE06 made self-consistent with it.", "In our tests on 16 gaps under 4 eV, HSE06 with the coupling was 0.2 eV narrower than measured on average, and it can be 1 eV narrower in an ionic crystal.", "Coordinates of k are in the reciprocal axes of the conventional cell."], "caution": "The crystal's structure or ground state is in some doubt; see the notes after the results.", "values": {"band_gap_eV": 1.97, "gap_type": "indirect", "valence_top_at": "zone-boundary point k = (1, 0, 0)", "conduction_bottom_at": "Γ", "least_direct_gap_eV": 2.17, "least_direct_gap_at": "zone-boundary point k = (1, 0, 0)", "band_gap_with_spin_orbit_eV": 1.91, "least_direct_gap_with_spin_orbit_eV": 2.14}, "structure": {"cell": {"a": 13.201, "b": 8.156, "c": 5.923, "beta": 95.74}, "sites": [["Tl", "8f", 0.134, 0.1327, -0.0457], ["Pb", "8f", 0.1162, 0.3801, 0.4683], ["O", "4e", 0, 0.52, 0.25], ["O", "8f", 0.1925, 0.397, 0.1081]], "relaxed_in": "r²SCAN", "starting_structure": "a calculated one from the Open Quantum Materials Database"}, "ground_state": {"method": "r²SCAN", "program": "dft", "energy_above_hull_meV_per_atom": 24, "band_gap_eV": 1.57, "band_gap_with_spin_orbit_eV": 1.5, "magnetic_order": "none"}, "notes_on_the_results": {"notes": ["The remaining notes are on the crystal's structure and ground state.", "The crystal's relaxation moved far from the starting structure."]}, "run_times": {"this_property": ["HSE06 single point with band energies (14 atoms, 36 k-points, bands at 5 k-points): 16 s on 16 vCPUs (AMD EPYC).", "HSE06 single point (14 atoms, 12 k-points): 9 s on 16 vCPUs (AMD EPYC).", "HSE06+SOC single point (14 atoms, 12 k-points): 32 s on 16 vCPUs (AMD EPYC).", "Together these used 15 vCPU-minutes."]}}